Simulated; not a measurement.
{"title": "Later ligand exchange, on amorphous SiO₂ with 4.1 OH per nm²: first As(NMe₂)₃ binds at O–H and loses NMe₂ as HNMe₂; and in this step the grafted group loses NMe₂ as HNMe₂ to another O–H", "sort": "later ligand exchange", "process": "Steps of this sort occur in a precursor's half-cycle of atomic layer deposition. These molecules and this surface are one of many combinations that were calculated for comparison, and need not be a working process.", "equation": "O–H* + O–As(NMe₂)₂* → (O)₂As(NMe₂)* + HNMe₂", "notation": "A star marks what is bound to the surface. The atoms before a grafted atom count the surface's hydrogens that its ligands have taken, and it may be bonded to more. NMe₂ is dimethylamido.", "surface": "amorphous SiO₂ with 4.1 OH per nm², carrying the product of O–H* + As(NMe₂)₃ → O–As(NMe₂)₂* + HNMe₂. Its As atom is bonded to one O of the face's own", "molecules": ["As(NMe₂)₃, tris(dimethylamino)arsine", "HNMe₂, dimethylamine"], "series": [{"series": "on amorphous SiO₂ with 4.1 OH per nm²: first M(NMe₂)₃ binds at O–H and loses NMe₂ as HNMe₂; and in this step the grafted group loses NMe₂ as HNMe₂ to another O–H", "what_changes": "the central atom M", "here": "As"}, {"series": "on amorphous SiO₂ with 4.1 OH per nm²: first AsL₃ binds at O–H and loses L as HL; and in this step the grafted group loses L as HL to another O–H", "what_changes": "the ligand L", "here": "NMe₂"}], "method": {"slab": "The slab was cut from a glass that the learned potential PET-MAD-S 1.6 quenched from the melt, and that r²SCAN+rVV10 relaxed to zero stress. Its lower part is held, and the cut bonds there are capped with H or OH. That potential chose which silanols to condense, and annealed the top, and r²SCAN+rVV10 then chose among several forms. This is one patch of 1.5 nm² of one glass, whose sites differ from each other and from other patches'. It has strained small rings, and hollows about 5 Å deep. The first exchange was kept to silanols with another Si's within 3.2 Å, so that a second is in reach. For this record DFT relaxed all but the 34 held atoms of the slab's 119 (Si₂₉AsC₄H₂₃N₂O₆₀), in a periodic cell of 12.05 by 12.04 Å at 91° (1.45 nm²) that is 27.5 Å high. Any DFT that went into making the slab beforehand, as for its lattice constants, was done in our DFT code, another plane-wave PAW code.", "dft": "Plane-wave PAW DFT in VASP 6.6.1, with a cutoff of 500 eV, the Γ point alone, Gaussian smearing of 0.01 eV and a dipole correction. Each gas is one molecule in a box, at the same cutoff. The PAW datasets are VASP's As_d, C_GW_new, H_GW, N_GW_new, O_GW_new and Si, whose projectors are applied in real space on slabs. Structures were converged on r²SCAN+rVV10's own forces, to 0.03 eV/Å unless a doubt says otherwise, by our optimiser, in which a learned potential only chooses the next point. Each energy is then a single point from a fresh start, with its total moment held at a whole number. Where a closed shell on a slab had orbitals that polarise easily, or a narrow gap, a start with opposed moments was tried too, and a triplet if that won, if the gap was narrow or, in r²SCAN+rVV10, if one atom had filled and empty levels close together. A molecule with a small gap was tried at other total moments. Other methods began from r²SCAN+rVV10's moments, and on a slab kept an open shell's total. The lowest state is given, and that search can miss a lower one. The values in HSE06-D3(BJ), rev-vdW-DF2 and RPBE are such single points on r²SCAN+rVV10's structures, and not those methods' own minima or saddles. RPBE has no dispersion term, so can put a state that dispersion binds, as it does a large adsorbed molecule, far too high. Short launches in RPBE start each run, seed its spins, and print the charges of r²SCAN+rVV10's orbitals, which they then hold still. Their energies and forces, of which VASP can warn, aren't used.", "search": "Paths were searched with the potential PET-MAD (PET-MAD-S 1.6, learned from r²SCAN without spin), with D3(BJ) added. From 4 choices of reacting atoms it relaxed 224 poses with the bonds half made, tried to climb from 37 of them to saddles, and drove the bonds from 20 other starts, and found 19 paths, repeats included. A second learned potential made 178 further searches for saddles. 5 of the lowest paths were then tried in DFT. The record gives one that runs downhill from the gas if there is one, and otherwise the lowest, preferring those without side reactions. Each saddle has a negative curvature in DFT, and was followed down on both sides. A lower path, or another reaction altogether, may exist.", "clusters": "A value “on a cluster” is the slab's in HSE06-D3(BJ), plus the named method's less HSE06-D3(BJ)'s on C2H13AsN2O2Si, which is cut from each structure around the reacting atoms, with H on its 6 cut bonds. A gas is its own cluster. Those runs are PySCF's, all-electron and scalar-relativistic (X2C), with density fitting and no counterpoise correction. The functionals are in x2c-TZVPPall with added diffuse functions, and the VV10 and rVV10 terms are evaluated on densities that were converged without them. CCSD(T) is on restricted Hartree–Fock orbitals in x2c-TZVPPall, with a frozen core, and without the empty natural orbitals that MP2 and HSE06 hardly fill. MP2 adds those orbitals and the step to x2c-QZVPPall with diffuse functions, without extrapolating. Whatever the cluster leaves out, such as most of a molecule's binding by dispersion, stays the hybrid's. As a test of the cut, the change from r²SCAN+rVV10 to HSE06-D3(BJ) in the reaction energy differs by 0.03 eV between cluster and slab, or 5% of that value. In six other cases, ωB97M-V's values on a cluster lay a mean 0.07 eV (6%) from its values on the whole slab in our DFT code, mostly binding more, and 0.19 eV (25%) for one adsorption.", "zero_point_terms": "They are harmonic, from the vibrations of 15 atoms at and around the reacting bonds, with all the others held. Each is for r²SCAN+rVV10's own states, and needn't suit a method whose value is between others. DFT's are from central differences of 0.03 Å, which soften the turning of an X–H, so that a free H₂'s or HF's reads up to about 200i cm⁻¹. "}, "known_errors": ["This sort of step missed our check against measurements. Against 4 measured apparent activation energies, of silanes with silica's OH and of water with Al–CH₃, with zero-point terms added, r²SCAN+rVV10 was off by 0.27 eV on average (31% of their mean size), and too low in 2. On the same structures the error was 0.26 eV (30%) in HSE06-D3(BJ), 0.28 eV (33%) in rev-vdW-DF2, 0.48 eV (56%) in RPBE. Of 5 differences over 0.3 eV between those cases, r²SCAN+rVV10 had the right sign in 3, and was off by 0.45 eV (55%) on average. One reference was measured in supercritical CO₂, and one is our slope through two measured rates. No barrier of a metal precursor, or on a nitride, was checked. As a rough test of energies, one molecule's ligand exchanges in r²SCAN+rVV10 released this share of a whole cycle's measured heat, which includes the film's condensation: 72% for Al₂O₃. These checks, and any counts of repeated searches, are from calculations in our DFT code, another code. On our DFT code's structures for 81 cases, VASP's barriers and energies differed from that code's by a mean 0.016 eV in r²SCAN+rVV10 (1.4% of their mean size), by 0.009 eV or less in HSE06-D3(BJ) and RPBE (under 1%), and by 0.031 eV in rev-vdW-DF2 (3%). In the 38 quickest of 64 cases that were repeated whole, r²SCAN+rVV10's values differed by a median 0.013 eV (1%). But three of those searches ended with another path or site, and had values up to fourfold, or 1.5 eV, apart.", "In 97 random steps of this kind, searched with one potential, a second search with twice the tries found a path more than 0.1 eV lower, or one with no barrier, in 16, where barriers averaged 0.9 eV. Three slower ones hadn't ended, and neither search can find a mechanism that wasn't among its routes.", "In our DFT code, a finer k-mesh moved barriers and reaction energies by under 0.01 eV on average (under 1%), and by 0.17 eV at most.", "Energies are electronic ones, extrapolated to no smearing, with no zero-point, thermal or entropy terms and no spin–orbit coupling. They hold for this slab and coverage, and the slab's size wasn't varied for this case."], "doubts": ["Some of these results are doubtful; see the notes after them."], "reacting_bonds": {"site_and_mechanism": "at an OH bonded to one Si, with that group's own hydrogen", "bonds_to_form": ["H97–N112", "As101–O96"], "bonds_to_break": ["O96–H97"], "bonds_free_to_break_or_stay": ["As101–N112"]}, "outcome": "One saddle was found on the path.", "values": [{"quantity": "barrier, for a part of the step", "definition": "The energy of the saddle less that of the surface before the step. The path itself starts 0.19 eV above the latter, and no barrier between those two was calculated.", "eV": null}, {"quantity": "reverse barrier, for a part of the step", "definition": "The energy of the saddle less that of the path's end.", "eV": null}, {"quantity": "reaction energy", "definition": "The energy of the products apart less that of the surface before the step. It's negative where the step releases energy. The surface after was relaxed from this path's end, and may not be in its lowest form.", "eV": {"r²SCAN+rVV10": 0.61, "CCSD(T) on a cluster": 0.57, "HSE06-D3(BJ)": 0.57, "rev-vdW-DF2": 0.61, "RPBE": -0.07, "ωB97M-V on a cluster": 0.51}, "agreement": "The slab's 3 methods with dispersion agree on the sign, and span 0.04 eV, or 7% of r²SCAN+rVV10's value. RPBE, without dispersion, has the opposite sign to r²SCAN+rVV10.", "zero_point_term_to_add_eV": {"r²SCAN+rVV10": -0.03}}, {"quantity": "reaction energy before anything leaves", "definition": "The energy of the path's end less that of the surface before the step.", "eV": {"r²SCAN+rVV10": 0.28, "CCSD(T) on a cluster": 0.36, "HSE06-D3(BJ)": 0.33, "rev-vdW-DF2": 0.28, "RPBE": 0.11, "ωB97M-V on a cluster": 0.26}, "agreement": "The slab's 3 methods with dispersion agree on the sign, and span 0.05 eV, or 18% of r²SCAN+rVV10's value. RPBE, without dispersion, has the same sign as r²SCAN+rVV10.", "zero_point_term_to_add_eV": {"r²SCAN+rVV10": 0.03}}, {"quantity": "desorption energy of what leaves", "definition": "The energy of the products apart less that of the path's end. It includes the surface's relaxation afterwards, and no barrier to it was searched for.", "eV": {"r²SCAN+rVV10": 0.32, "CCSD(T) on a cluster": 0.22, "HSE06-D3(BJ)": 0.25, "rev-vdW-DF2": 0.32, "RPBE": -0.18, "ωB97M-V on a cluster": 0.25}, "agreement": "The slab's 3 methods with dispersion agree on the sign, and span 0.07 eV, or 22% of r²SCAN+rVV10's value. RPBE, without dispersion, has the opposite sign to r²SCAN+rVV10.", "zero_point_term_to_add_eV": {"r²SCAN+rVV10": -0.06}}], "notes": ["Where two minima follow each other on the path, the saddle between them wasn't located. They can differ in conformation or in bonding.", "A separate search over sites and conformers found no product of this equation alone that lies more than 0.05 eV below this path's.", "No rate is given, since the barrier or the vibrations that were calculated don't support one.", "HSE06-D3(BJ)'s exact exchange is on VASP's coarser grid (PRECFOCK = Fast). "], "states": {"about": "All of these are r²SCAN+rVV10's, unless a key names another method. An atom's number is its place in the cell, and a bonded neighbour is any atom within about 1.3 times the sum of the covalent radii, which at a saddle can be a mere contact. Energies count from the surface before the step, with any arriving gas far away. An imaginary wavenumber is from DFT's curvature along a direction that the optimiser's model gave, so its size is roughly a lower limit. A slab's gap and edges are those of the whole thin slab at its k-points, surface states and underside included, so they aren't the material's own. Where a molecule has no bound empty level, its LUMO is a state of its box. The dipole is the whole cell's, and is positive where its positive end is on top. Bader's charges are from VASP's smooth valence density, in basins that critic2 found, and in tests lay up to 0.23 e from those of our DFT code (about 6% of Si's, and 10% of H's). ", "in_order": [{"state": "the surface before the step", "is": "a minimum", "energy_eV": 0.0, "lengths_Å": {"H97–N112": 4.56, "As101–O96": 4.34, "O96–H97": 0.98, "As101–N112": 1.8}, "bonded_neighbours_Å": {"O96": "H97 0.98, Si72 1.63", "H97": "O96 0.98", "As101": "N112 1.80, N103 1.90, O100 1.87", "N112": "C111 1.45, C113 1.46, As101 1.80"}, "bader_charges_e": {"O96": -1.49, "H97": 0.68, "As101": 1.56, "N112": -1.32}, "gap_eV": {"r²SCAN+rVV10": 4.46, "HSE06-D3(BJ)": 5.34}, "band_edges_from_the_vacuum_eV": {"r²SCAN+rVV10": {"highest_filled": -5.9, "lowest_empty": -1.44}, "HSE06-D3(BJ)": {"highest_filled": -6.55, "lowest_empty": -1.21}}, "dipole_e_Å": -0.1}, {"state": "the path's start", "is": "a minimum", "energy_eV": 0.19, "lengths_Å": {"H97–N112": 3.37, "As101–O96": 4.38, "O96–H97": 0.98, "As101–N112": 1.88}}, {"state": "intermediate 1", "is": "a minimum", "energy_eV": 0.28, "lengths_Å": {"H97–N112": 1.08, "As101–O96": 2.93, "O96–H97": 1.54, "As101–N112": 2.07}}, {"state": "the saddle", "is": "a saddle", "lengths_Å": {"H97–N112": 1.02, "As101–O96": 2.09, "O96–H97": 2.25, "As101–N112": 2.27}, "angles_deg": {"O96–H97–N112": 98, "As101–N112–H97": 102, "H97–O96–As101": 76, "N112–As101–O96": 73}, "bonded_neighbours_Å": {"O96": "Si72 1.60, As101 2.09", "H97": "N112 1.02", "As101": "O100 1.82, O96 2.09, N103 1.90, N112 2.27", "N112": "H97 1.02, C113 1.46, C111 1.46, As101 2.27"}, "bader_charges_e": {"O96": -1.46, "H97": 0.46, "As101": 1.65, "N112": -1.14}, "gap_eV": {"r²SCAN+rVV10": 3.33, "HSE06-D3(BJ)": 4.37}, "dipole_e_Å": 0.26}, {"state": "the path's end", "is": "a minimum", "energy_eV": 0.28, "lengths_Å": {"H97–N112": 1.02, "As101–O96": 1.85, "O96–H97": 2.97, "As101–N112": 2.52}, "bonded_neighbours_Å": {"O96": "Si72 1.63, As101 1.85", "H97": "N112 1.02", "As101": "N103 1.84, O96 1.85, O100 1.89", "N112": "H97 1.02, C113 1.46, C111 1.46"}, "bader_charges_e": {"O96": -1.44, "H97": 0.48, "As101": 1.7, "N112": -1.19}, "gap_eV": {"r²SCAN+rVV10": 3.9, "HSE06-D3(BJ)": 4.81}, "dipole_e_Å": 0.03}, {"state": "the surface after the step", "is": "a minimum", "lengths_Å": {"As101–O96": 1.88}, "bonded_neighbours_Å": {"O96": "Si72 1.62, As101 1.88", "As101": "N103 1.79, O100 1.80, O96 1.88"}, "bader_charges_e": {"O96": -1.46, "As101": 1.72}, "gap_eV": {"r²SCAN+rVV10": 4.34, "HSE06-D3(BJ)": 5.2}, "band_edges_from_the_vacuum_eV": {"r²SCAN+rVV10": {"highest_filled": -6.0, "lowest_empty": -1.66}, "HSE06-D3(BJ)": {"highest_filled": -6.69, "lowest_empty": -1.5}}, "dipole_e_Å": -0.31}, {"state": "the leaving gas", "is": "a molecule of C₂H₇N", "lengths_Å": {"H97–N112": 1.01}, "bonded_neighbours_Å": {"H97": "N112 1.01", "N112": "H97 1.01, C113 1.45, C111 1.45"}, "bader_charges_e": {"H97": 0.39, "N112": -1.13}, "homo_lumo_gap_eV": {"r²SCAN+rVV10": 5.12, "HSE06-D3(BJ)": 5.58}}]}, "structures": {"about": "Positions in Å of the reacting groups and the atoms that hold them, with the vacuum along +z. The slab is periodic in its plane, so two bonded atoms may be printed a cell apart. The minima and saddles are r²SCAN+rVV10's.", "the path's start": "Si72 8.24 6.47 14.72; O96 8.37 5.13 15.63; H97 9.30 4.91 15.80; O100 11.14 5.25 15.76; As101 12.57 4.68 16.76; N103 12.37 5.80 18.19; C111 10.44 3.18 18.02; N112 11.71 3.10 17.31; C113 12.69 2.34 18.12; H114 9.71 3.75 17.45; H115 10.04 2.17 18.15; H116 10.55 3.64 19.02; H117 12.32 1.32 18.25; H118 13.65 2.29 17.59; H119 12.85 2.79 19.11", "the saddle": "Si72 8.29 6.42 14.74; O96 8.54 5.10 15.61; H97 7.53 4.56 17.55; O100 11.16 5.36 15.77; As101 10.08 4.32 16.79; N103 11.06 4.82 18.33; C111 8.27 6.11 18.66; N112 8.32 4.73 18.16; C113 8.31 3.74 19.24; H114 8.21 6.79 17.81; H115 7.40 6.26 19.30; H116 9.18 6.29 19.24; H117 7.43 3.86 19.88; H118 8.30 2.74 18.80; H119 9.22 3.87 19.84", "the path's end": "Si72 8.26 6.57 14.76; O96 8.39 5.32 15.80; H97 7.32 3.60 17.97; O100 11.10 5.33 15.74; As101 9.74 4.87 16.98; N103 9.92 6.34 18.08; C111 6.81 5.46 18.67; N112 7.76 4.38 18.46; C113 8.37 3.91 19.70; H114 6.43 5.80 17.70; H115 5.96 5.15 19.30; H116 7.32 6.29 19.16; H117 7.62 3.60 20.44; H118 9.03 3.06 19.49; H119 8.97 4.72 20.12"}, "notes_on_the_results": {"doubts": ["O96–H97 parted between the path's start and intermediate 1, where no saddle was located, so the saddles given are those of other parts of the step.", "Another proposed path, which might be lower, came to nothing in DFT. The path has a hump, at which no saddle was found."]}, "run_times": ["search for the lowest product with the learned potential PET-MAD and D3(BJ), 2 runs (119 to 129 atoms): 586 to 1,071 s each on 16 vCPUs (AMD EPYC).", "first guesses at the step's saddles with the learned potential PET-MAD and D3(BJ), 2 runs (119 to 129 atoms): 423 to 948 s each on 16 vCPUs (AMD EPYC, Intel Xeon).", "relaxations with a learned potential, and not DFT, 2 runs (109 to 119 atoms): 17 to 63 s each on one shared H100.", "checks of the proposed structures with the learned potential PET-MAD and D3(BJ), 3 runs (119 to 129 atoms): 82 to 194 s each on 8 vCPUs (AMD EPYC, Intel Xeon).", "search for the step's paths with the learned potential PET-MAD and D3(BJ) (119 atoms): 6,658 s on 16 vCPUs (AMD EPYC).", "searches for saddles and their ends with a learned potential, and not DFT, 3 runs (119 atoms): 18 to 280 s each on one shared H100.", "single points of a molecule or a capped cluster in HSE06-D3(BJ), ωB97M-V, r²SCAN+rVV10, in a triple-zeta basis, in PySCF, 5 runs (10 to 21 atoms): 31 to 172 s each on 8 vCPUs (Intel Xeon).", "CCSD(T) of a molecule or a capped cluster in a triple-zeta basis, with MP2 in a quadruple-zeta one, in PySCF, 3 runs (21 atoms): 789 to 1,006 s each on 16 vCPUs (AMD EPYC, Intel Xeon).", "CCSD(T) of a molecule or a capped cluster in a triple-zeta basis, with MP2 in a quadruple-zeta one, in PySCF, 2 runs (10 to 11 atoms): 22 to 136 s each on 8 vCPUs (Intel Xeon)."]}